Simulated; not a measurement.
{"formula": "Cu4Zn5Ga", "space_group": "C2/m", "property": "electric field gradients and quadrupole couplings", "method": {"name": "r²SCAN", "program": "dft", "known_error": "In our tests on 74 crystals, 83 quadrupole couplings of various elements lay typically 10% from the measured ones, and within 25% four times in five, though small ones can be far off."}, "notes": ["The gradients are for atoms at rest. Vzz is the tensor's principal value of largest size. A coupling is the size of eQVzz/h, for the isotope's tabulated quadrupole moment Q (Stone, IAEA, INDC(NDS)-0833, 2021). A site's number counts its element's sites in the structure's order."], "caution": "Some of these results are doubtful; see the notes after them.", "structure": {"cell": {"a": 12.787, "b": 3.94, "c": 6.247, "beta": 119.4}, "sites": [["Cu", "4i", 0.177, 0, 0.4295], ["Cu", "4i", 0.4771, 0, 0.7162], ["Zn", "2a", 0, 0, 0], ["Zn", "4i", 0.3197, 0, 0.2633], ["Zn", "4i", 0.3332, 0, 0.8752], ["Ga", "2c", 0, 0, 0.5]], "relaxed_in": "r²SCAN", "starting_structure": "a calculated one from the Alexandria database"}, "values": {"sites": {"Cu1": {"Vzz_1e21_V_per_m2": -1.48, "asymmetry": 0.49, "Vzz_axis": "along b", "isotope": "63Cu", "quadrupole_coupling_size_MHz": 7.86, "highest_NQR_line_MHz": 4.09}, "Cu2": {"Vzz_1e21_V_per_m2": 1.62, "asymmetry": 0.3, "Vzz_axis": "along c", "isotope": "63Cu", "quadrupole_coupling_size_MHz": 8.63, "highest_NQR_line_MHz": 4.38}, "Zn1": {"Vzz_1e21_V_per_m2": 6.79, "asymmetry": 0.12, "isotope": "67Zn", "quadrupole_coupling_size_MHz": 20.0, "highest_NQR_line_MHz": 5.99}, "Zn2": {"Vzz_1e21_V_per_m2": -4.61, "asymmetry": 0.22, "isotope": "67Zn", "quadrupole_coupling_size_MHz": 13.6, "highest_NQR_line_MHz": 4.04}, "Zn3": {"Vzz_1e21_V_per_m2": -3.94, "asymmetry": 0.21, "isotope": "67Zn", "quadrupole_coupling_size_MHz": 11.6, "highest_NQR_line_MHz": 3.45}, "Ga": {"Vzz_1e21_V_per_m2": 11.4, "asymmetry": 0.01, "isotope": "69Ga", "quadrupole_coupling_size_MHz": 47.1, "highest_NQR_line_MHz": 23.5}}}, "ground_state": {"method": "r²SCAN", "program": "dft", "energy_above_hull_meV_per_atom": 68, "magnetic_order": "none"}, "notes_on_the_results": {"notes": ["By Löwdin's projections, Cu1's d orbitals hold 9.79 electrons, and dxy + dx²−y² − (dxz + dyz)/2 − dz² is −0.02, with z along the axis of Vzz; Cu2's d orbitals hold 9.78 electrons, and dxy + dx²−y² − (dxz + dyz)/2 − dz² is 0.00, with z along the axis of Vzz. These counts move charge from anions to cations, so they compare only between sites with like neighbours, and to about 0.03 electron. A positive imbalance makes Vzz more positive, but uneven p orbitals, which aren't counted, often outweigh it.", "At Zn1, Zn2, Zn3 and Ga, a coarser mesh of k-points may change the gradient by up to a quarter, or by 0.04 × 10²¹ V/m² where it is small."]}, "run_times": {"this_property": ["r²SCAN single point with electric field gradients, 2 runs (10 atoms): 33 s (1,536 k-points) and 60 s (3,000 k-points) on 16 vCPUs (AMD EPYC).", "r²SCAN single point (10 atoms, 648 k-points): 23 s on 16 vCPUs (AMD EPYC).", "Together these used 31 vCPU-minutes."]}}